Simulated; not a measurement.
{"formula": "C12H32Er2O22", "space_group": "P-1", "property": "Bader charges", "method": {"name": "r²SCAN+rVV10, with Bader's analysis of the density", "program": "our DFT code", "known_error": "In our tests on ten compounds of lanthanides with 4f in the core, our DFT code's charge on the lanthanide was 0.03 to 0.08 e higher than VASP's, and no other element's differed by more."}, "notes": ["Sites are numbered by element in the order of the structure's list, and are given only where an element's atoms differ by 0.05 e or more.", "A Bader charge is not an oxidation state: in a salt it's usually smaller, and in an alloy it also counts how the atoms share the space.", "Our own script averages the atoms' charges, and gives any maximum of the density on a bond between two like atoms of a non-metal or metalloid to those atoms.", "The remaining notes are on the crystal's structure and ground state.", "Er is calculated as trivalent, with its 4f electrons held in the core, so their moment and levels are left out. Its PAW file is pslibrary's, regenerated with an added f projector that was set by agreement with VASP.", "The gap in r²SCAN+rVV10 is usually too narrow, but the 4f levels that are left out, above all Pr's and Tb's, can really lie inside a wide gap, and make the real one narrower still."], "structure": {"cell": {"a": 6.387, "b": 9.5, "c": 10.3, "alpha": 78.86, "beta": 89.77, "gamma": 69.86}, "sites": [["Er", "2i", 0.1178, 0.3739, 0.1795], ["H", "2i", -0.0248, 0.1638, 0.3734], ["H", "2i", 0.1274, 0.2179, 0.4603], ["H", "2i", 0.0931, 0.8539, 0.1535], ["H", "2i", 0.102, 0.2993, 0.6418], ["H", "2i", 0.2038, 0.0105, 0.626], ["H", "2i", 0.2351, 0.9825, 0.9563], ["H", "2i", 0.2821, 0.5113, 0.5701], ["H", "2i", 0.3548, 0.1841, 0.6358], ["H", "2i", 0.3203, 0.685, 0.1644], ["H", "2i", 0.345, 0.4559, 0.8924], ["H", "2i", 0.3058, 0.9131, 0.4277], ["H", "2i", 0.3411, 0.9869, 0.2855], ["H", "2i", 0.3551, 0.5728, 0.7638], ["H", "2i", 0.3624, 0.839, 0.6476], ["H", "2i", 0.3174, 0.6582, 0.4514], ["H", "2i", 0.4413, 0.9062, 0.0874], ["C", "2i", 0.0857, 0.7323, 0.0018], ["C", "2i", 0.2119, 0.7843, 0.0938], ["C", "2i", 0.2924, 0.4744, 0.3764], ["C", "2i", 0.3439, 0.8753, 0.0178], ["C", "2i", 0.3746, 0.5335, 0.4834], ["C", "2i", 0.4949, 0.2124, 0.0695], ["O", "2i", 0.0389, 0.8004, 0.8832], ["O", "2i", 0.0239, 0.6174, 0.0444], ["O", "2i", 0.084, 0.2173, 0.3679], ["O", "2i", 0.0865, 0.5278, 0.3392], ["O", "2i", 0.194, 0.2027, 0.6177], ["O", "2i", 0.2281, 0.9134, 0.5982], ["O", "2i", 0.265, 0.5142, 0.8058], ["O", "2i", 0.3644, 0.8887, 0.3437], ["O", "2i", 0.4242, 0.3584, 0.0434], ["O", "2i", 0.4227, 0.3722, 0.3204], ["O", "2i", 0.4202, 0.144, 0.1657]], "relaxed_in": "r²SCAN+rVV10", "starting_structure": "a measured one from the Crystallography Open Database"}, "values": {"mean_charges_e": {"Er": 2.3, "H": 0.42, "C": 0.83, "O": -1.28}, "charges_of_unlike_sites_e": {"H1": 0.65, "H2": 0.65, "H3": 0.08, "H4": 0.65, "H5": 0.64, "H6": 0.05, "H7": 0.09, "H8": 0.64, "H9": 0.04, "H10": 0.65, "H11": 0.63, "H12": 0.62, "H13": 0.63, "H14": 0.62, "H15": 0.08, "H16": 0.08, "C1": 1.67, "C2": 0.01, "C3": 1.65, "C4": 0.01, "C5": -0.01, "C6": 1.66, "O1": -1.27, "O2": -1.32, "O3": -1.3, "O4": -1.28, "O5": -1.29, "O6": -1.24, "O7": -1.28, "O8": -1.24, "O9": -1.28, "O10": -1.3, "O11": -1.29}, "mean_basin_volumes_Å3": {"Er": 11.9, "H": 3.4, "C": 6.7, "O": 16.2}}, "ground_state": {"method": "r²SCAN+rVV10", "program": "our DFT code", "energy_above_hull_meV_per_atom": 56, "magnetic_order_without_4f_moments": "none"}, "notes_on_the_results": {"notes": ["The remaining notes are on the crystal's structure and ground state.", "Its volume ends 8% smaller than in the measured structure from which it began. The calculation leaves out thermal and zero-point expansion."]}, "run_times": {"this_property": ["Our DFT code, r²SCAN+rVV10 single point with Bader charges (68 atoms, 72 k-points): 81 s on 16 vCPUs (AMD EPYC)."]}}